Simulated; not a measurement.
{"material": "amorphous Hf₅₆Zr₂₀La₁₉Y₅ oxide", "nominal_atomic_percent": {"Hf": 19.44, "La": 6.6, "O": 65.28, "Y": 1.74, "Zr": 6.94}, "how_its_cells_were_made": "The learned potential PET-MAD-S 1.6 cooled 6 melts of about 99 atoms (starting temperature 4200 to 4500 K) at 95 to 840 K/ps, with its pressure corrected to DFT's, to 45% of their starting temperature, and then to 300 K in a few ps. VASP, in r²SCAN+rVV10 without spin, then relaxed each glass's atoms and volume at 0 K. Springs kept the hot anions from pairing. So fast a quench leaves more disorder than a real glass has, and the composition may really crystallise or unmix.", "cells": 6, "density": {"method": "The volume that VASP's r²SCAN+rVV10 gave after the learned potential's quench.", "known_error": "It was 4% from the measured density (root mean square) in 45 oxide glasses and dense films.", "g_per_cm3": 7.84}, "thermal_conductivity": {"method": "Calculated by the harmonic theory of Allen and Feldman, in r²SCAN+rVV10 without spin, by our plane-wave PAW DFT code. That relaxed each cell's atoms again at its volume, to 0.003 eV/Å, and found its force constants by perturbation theory, at 500 eV and Γ. They were interpolated to 4×4×4 wavevectors, with the long-ranged forces of the Born charges. A mode's diffusivity sums its couplings to the others by the heat flux, and we gave that sum's delta function a Gaussian's standard deviation of 1 to 1.1 meV, which is four spacings of the lower half of the modes. The modes have Bose–Einstein statistics, and the structure is frozen at every temperature. Anharmonicity, the long free paths of sound waves, any electrons' heat and a film's interfaces are left out.", "known_error": "It usually reads low, and it failed its check on films. For about 55 bulk oxide glasses at room temperature, it gave a median 0.8 of the measured value, and 0.65 to 1.1 for eight in ten. About a quarter of those were measured as diffusivities, which we multiplied by our own heat capacities. For 19 oxide and nitride films the median was 0.8 too, but that range was 0.5 to 1.6, and it predicted the changes between one laboratory's films no better than assuming none. In–Zn and In–Ga–Zn oxides read 0.45 to 0.75, and no oxide of Hf or Zr could be checked. Other temperatures are nearly unchecked, and the cold values can be much lower still, as Si₃N₄'s was at 100 K.", "numerical_tests": "In tests on three to fourteen oxide cells each, other k-points, a higher cutoff or HSE06 moved the value at 300 K by under 2%. Twice the atoms moved Al₂O₃'s by 2%, and SiO₂'s by −1 ± 8%. VASP's force constants, with our own sum, agreed within 3% in two cells.", "cautions": ["Some of these results are doubtful; see the notes after them."], "at_300_k_w_per_m_k": 0.841, "its_standard_error_over_the_cells": 0.01, "by_cell_at_300_k_w_per_m_k": {"1": 0.874, "2": 0.85, "3": 0.814, "4": 0.831, "5": 0.862, "6": 0.815}, "thermal_diffusivity_at_300_k_mm2_per_s": 0.344, "by_temperature_w_per_m_k": {"100 K": 0.427, "150 K": 0.586, "200 K": 0.702, "250 K": 0.784, "300 K": 0.841, "400 K": 0.911, "500 K": 0.949, "600 K": 0.972}, "notes_on_the_results": {"cautions": ["In cell 6, some interpolated modes away from Γ are imaginary, and are left out."]}}, "minimum_thermal_conductivity": {"method": "Cahill and Pohl's formula, for comparison, with the speeds of sound from Voigt's averages of VASP's r²SCAN+rVV10 elastic constants. For those a learned potential proposed how the ions follow a strain.", "known_error": "For about 75 oxides and nitrides, the value at 300 K was a median 1.0 times the measured one, and 0.7 to 1.6 for eight in ten. Such cells' Young's moduli average about a fifth under the measured ones, so the speeds are probably a tenth low.", "longitudinal_and_transverse_speeds_km_per_s": [4.83, 2.45], "at_300_k_w_per_m_k": 0.88, "at_high_temperature_w_per_m_k": 0.97}, "thermodynamics": {"method": "Our harmonic sums over the same r²SCAN+rVV10 modes of our DFT code, at constant volume.", "known_error": "They weren't checked against measurements. They leave out anharmonicity, expansion, the glass transition and the configurational entropy.", "heat_capacity_j_per_g_k": {"100 K": 0.136, "150 K": 0.201, "200 K": 0.25, "250 K": 0.286, "300 K": 0.312, "400 K": 0.344, "500 K": 0.362, "600 K": 0.373}, "vibrational_entropy_at_300_k_j_per_k_and_mole_of_atoms": 21.3, "zero_point_energy_mev_per_atom": 63.8}, "vibrations": {"method": "Our sums over the same harmonic r²SCAN+rVV10 modes and Allen–Feldman diffusivities of our DFT code, with the cells pooled. A participation ratio is 1 where all atoms share a mode's energy equally.", "known_error": "They weren't checked against measurements. In four cells of various glasses, VASP's wavenumbers agreed within about 5 cm⁻¹ (root mean square). So small a cell describes the lowest band poorly, and overstates a localised mode's participation ratio.", "columns": ["per cent of the modes", "their mean diffusivity in mm²/s", "per cent of the conductivity at 300 K", "their mean participation ratio at Γ", "per cent of the infrared intensity at Γ, by the Born charges of every cell"], "by_wavenumber_per_cm": {"0 to 50": [2.1, 0.782, 6.1, 0.18, 0.1], "50 to 100": [8.7, 0.481, 15.4, 0.24, 1.2], "100 to 150": [10.7, 0.398, 15.5, 0.27, 2.2], "150 to 200": [9.4, 0.345, 11.4, 0.34, 4.2], "200 to 250": [8.7, 0.276, 8.2, 0.38, 7.4], "250 to 300": [7.8, 0.277, 7.0, 0.37, 13.0], "300 to 350": [7.3, 0.32, 7.1, 0.36, 17.9], "350 to 400": [7.0, 0.332, 6.7, 0.35, 14.3], "400 to 450": [7.1, 0.315, 6.0, 0.33, 11.2], "450 to 500": [6.8, 0.306, 5.2, 0.32, 8.1], "500 to 550": [6.4, 0.284, 4.2, 0.3, 7.3], "550 to 600": [5.3, 0.279, 3.1, 0.28, 5.5], "600 to 650": [3.7, 0.251, 1.7, 0.25, 2.9], "650 to 700": [3.2, 0.257, 1.4, 0.26, 1.8], "700 to 750": [3.2, 0.19, 0.9, 0.18, 1.4], "750 to 800": [2.1, 0.095, 0.3, 0.1, 1.0], "800 to 850": [0.4, 0.037, 0.0, 0.05, 0.2], "850 to 900": [0.1, 0.043, 0.0, 0.02, 0.2]}}, "dielectric_response": {"method": "Perturbation theory in r²SCAN+rVV10 by our DFT code, on a shifted 2×2×2 mesh, with the ions' part from the harmonic modes at Γ. One soft mode can dominate that part in a cell, so these are medians over every cell.", "known_error": "These weren't themselves checked against measurements. In 356 oxide cells both constants were a median 2% above those of a method in VASP, whose static constant erred by about 25% against measured oxides. That one was 1.6 to 1.8 times too high for five of nine films with much La or Zr, and only 0.4 to 0.6 of the four highest measured constants, those of Nb₂O₅, SrTa₂O₆, LaLuO₃ and a bismuth borate.", "electronic_dielectric_constant": 4.41, "static_dielectric_constant": 22.4, "mean_born_charges_e": {"Hf": 4.92, "La": 4.29, "O": -2.54, "Y": 3.93, "Zr": 5.03}}, "notes_on_the_results": {"remarks": ["1 of the 6 melts showed Bragg peaks at first, and ended amorphous only when cooled again, faster."]}, "run_times": ["r²SCAN+rVV10 relaxation, perturbation theory with a field and Allen–Feldman sums in our DFT code, 6 runs (98 to 101 atoms): 698 to 982 s each on 16 vCPUs (AMD EPYC)."]}